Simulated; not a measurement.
{"material": "amorphous Si₀.₈Hf₀.₂O₂ on SiGe", "family": "amorphous insulators on silicon, germanium and other cubic channels", "design": {"channel": "SiGe", "host": "Si", "guest": "Hf", "share": 0.2, "nitrogen": 0}, "what": "one periodic stack of amorphous Si₀.₈Hf₀.₂O₂ and SiGe(001), with two interfaces", "formula": "Hf9Ge44O106Si80", "method": "A stack is periodic, with two abrupt interfaces on SiGe(001), and has no native oxide, interlayer, hydrogen or fixed charge. The insulator has just enough extra anions to take the electrons of the faces' cut bonds. The channel is an unstrained, ordered cell of eight atoms, and not a random alloy. The insulator was melted and quenched between the faces by the learned potential PET-MAD, with every mass set to 25 u, under restraints that keep the channel whole, its back bonds free of anions, the anions apart and the film unpolarised. Then r²SCAN relaxed it for up to about eight steps at one k-point, with the channel's inner planes held, and lined up the two sides by the potentials at their atoms. The insulator's edges are medians over 6 cells of the glass alone, which PET-MAD quenched and r²SCAN relaxed. They are from PBE0 with 1/ε∞ of exact exchange, in one snapshot of PET-MAD's zero-point and 300 K vibrations. The channel's edges are HSE06's at r²SCAN's lattice, with the valence edge raised as spin–orbit coupling raises r²SCAN's. The code is our DFT code, but for the channel's lattice and spin–orbit shift and the glass's ε∞, which are VASP's.", "check_against_measurements": {"summary": "This method failed its check, against internal photoemission from one group on 12 channels and photoemission from seven groups on silicon. Between channels, a change in the insulator's conduction edge over the channel's valence edge was 0.68 eV off (root mean square), where 0.5 was allowed and predicting no change gives 0.70. A change of insulator was 0.69 eV off for electrons, against 0.64, and 0.87 for holes, against 0.92. Without silica, both were about twice as far off as predicting no change. Against internal photoemission, the conduction edges of insulators other than silica lay 0.5 eV too low on silicon, on average, and 0.5 eV too high on germanium. Barriers for holes were 0.7 eV too high on average, and Al₂O₃'s and HfO₂'s on silicon 0.9 to 2.3 eV too high. Nine of the alloy channels weren't compared, SiGe among them. The channel's gap, which the barrier for electrons subtracts, is unchecked, as are the density, the permittivity and the bonds.", "properties": {}}, "caveats": ["The potential feels no long-range field, and it sets where the ions near the interface end up, and so the interface's dipole. Melting eight pairs again in r²SCAN moved their mean barriers by up to 0.7 eV, and the standard errors leave that out.", "A stack has a gap if r²SCAN gives it over 0.3 eV at its one k-point. The others are averaged in, and the mean is unsound if they are the majority.", "By our own rule, a cell is partly crystallised if its cations' strongest Bragg peak is over half a perfect crystal's. Glassy ones have 0.15 to 0.4 of it, and some lie between.", "The hybrid's gaps of these glasses can miss those of real films by about 2 eV either way. Silica's is 9.9 eV against a measured 8.9 (Afanas'ev and Stesmans, 2000)."], "this_stack": {"electron_barrier_ev": 2.572, "hole_barrier_ev": 5.504, "r2scan_gap_at_one_k_point_ev": 1.067}, "mean_of_all_stacks": {"electron_barrier_ev": 3.393, "hole_barrier_ev": 4.682, "percent_with_a_gap": 90.0}, "partly_crystallised": false, "strongest_bragg_peak_of_the_cations": 0.19, "mean_atom_of_the_channel_faces": {"bonds_to_insulator_anions": 2.062, "bonds_to_insulator_cations": 0.062, "bonds_along_the_face": 0.0, "share_with_under_four_bonds": 0.0}, "largest_force_left_ev_angstrom": 0.112, "quench_ps": 13.8, "structure_from_learned_potential": {"lattice_angstrom": [[11.106, 0.0, 0.0], [0.0, 11.106, 0.0], [0.0, 0.0, 33.818]], "sites_fractional": [["Si", 0.9699, 0.9479, 0.4176], ["Ge", 0.256, 0.2428, 0.4149], ["Si", 0.016, 0.5072, 0.4026], ["Ge", 0.2368, 0.7223, 0.4087], ["Si", 0.4639, 0.9527, 0.4097], ["Ge", 0.8078, 0.308, 0.4117], ["Si", 0.5532, 0.5572, 0.4121], ["Ge", 0.7612, 0.7573, 0.3964], ["Si", 0.1365, 0.3719, 0.3689], ["Ge", 0.3852, 0.119, 0.3721], ["Si", 0.1165, 0.868, 0.3722], ["Ge", 0.3891, 0.6207, 0.3693], ["Si", 0.6332, 0.3897, 0.374], ["Ge", 0.8937, 0.124, 0.3772], ["Si", 0.6193, 0.8855, 0.3666], ["Ge", 0.89, 0.6221, 0.3617], ["Si", 0.0087, 0.2462, 0.3303], ["Ge", 0.2446, 0.0006, 0.331], ["Si", 0.0084, 0.7549, 0.3259], ["Ge", 0.2551, 0.4999, 0.3283], ["Si", 0.5081, 0.2543, 0.3322], ["Ge", 0.753, 0.0139, 0.3305], ["Si", 0.5035, 0.7521, 0.3274], ["Ge", 0.747, 0.5012, 0.3269], ["Si", 0.1223, 0.125, 0.2874], ["Ge", 0.3778, 0.375, 0.2874], ["Si", 0.1223, 0.625, 0.2874], ["Ge", 0.3778, 0.875, 0.2874], ["Si", 0.6223, 0.125, 0.2874], ["Ge", 0.8778, 0.375, 0.2874], ["Si", 0.6223, 0.625, 0.2874], ["Ge", 0.8778, 0.875, 0.2874], ["Si", 0.0027, 0.0, 0.2463], ["Ge", 0.2472, 0.25, 0.2463], ["Si", 0.0027, 0.5, 0.2463], ["Ge", 0.2472, 0.75, 0.2463], ["Si", 0.5027, 0.0, 0.2463], ["Ge", 0.7472, 0.25, 0.2463], ["Si", 0.5027, 0.5, 0.2463], ["Ge", 0.7472, 0.75, 0.2463], ["Si", 0.1223, 0.375, 0.2053], ["Ge", 0.3778, 0.125, 0.2053], ["Si", 0.1223, 0.875, 0.2053], ["Ge", 0.3778, 0.625, 0.2053], ["Si", 0.6223, 0.375, 0.2053], ["Ge", 0.8778, 0.125, 0.2053], ["Si", 0.6223, 0.875, 0.2053], ["Ge", 0.8778, 0.625, 0.2053], ["Si", 0.0027, 0.25, 0.1642], ["Ge", 0.2472, 0.0, 0.1642], ["Si", 0.0027, 0.75, 0.1642], ["Ge", 0.2472, 0.5, 0.1642], ["Si", 0.5027, 0.25, 0.1642], ["Ge", 0.7472, 0.0, 0.1642], ["Si", 0.5027, 0.75, 0.1642], ["Ge", 0.7472, 0.5, 0.1642], ["Si", 0.1223, 0.125, 0.1232], ["Ge", 0.3778, 0.375, 0.1232], ["Si", 0.1223, 0.625, 0.1232], ["Ge", 0.3778, 0.875, 0.1232], ["Si", 0.6223, 0.125, 0.1232], ["Ge", 0.8778, 0.375, 0.1232], ["Si", 0.6223, 0.625, 0.1232], ["Ge", 0.8778, 0.875, 0.1232], ["Si", 0.9983, 0.0033, 0.0822], ["Ge", 0.2478, 0.2477, 0.0813], ["Si", 0.9999, 0.4996, 0.0833], ["Ge", 0.2496, 0.7507, 0.0817], ["Si", 0.5028, 0.002, 0.0799], ["Ge", 0.7477, 0.2515, 0.0818], ["Si", 0.4996, 0.4998, 0.0815], ["Ge", 0.7443, 0.7565, 0.082], ["Si", 0.1133, 0.3692, 0.0431], ["Ge", 0.3673, 0.1161, 0.0363], ["Si", 0.115, 0.873, 0.0431], ["Ge", 0.3836, 0.6317, 0.0395], ["Si", 0.6189, 0.3726, 0.0412], ["Ge", 0.8809, 0.1324, 0.0403], ["Si", 0.6299, 0.8873, 0.0382], ["Ge", 0.8771, 0.6285, 0.0444], ["Si", 0.023, 0.2313, 0.9969], ["Ge", 0.2156, 0.0036, 0.9973], ["Si", 0.0081, 0.7371, 0.004], ["Ge", 0.2195, 0.5189, 0.007], ["Si", 0.5525, 0.264, 0.9844], ["Ge", 0.7444, 0.0322, 0.9952], ["Si", 0.539, 0.7321, 0.0006], ["Ge", 0.7373, 0.513, 0.0057], ["Si", 0.0611, 0.2331, 0.6421], ["Si", 0.8063, 0.6829, 0.7308], ["O", 0.9406, 0.6682, 0.7146], ["Hf", 0.8881, 0.8988, 0.8094], ["O", 0.3397, 0.4893, 0.8137], ["O", 0.1399, 0.1742, 0.4437], ["O", 0.3317, 0.6078, 0.6227], ["O", 0.5611, 0.1794, 0.6822], ["Si", 0.237, 0.6811, 0.5023], ["Si", 0.437, 0.8689, 0.5752], ["Si", 0.0807, 0.6496, 0.8016], ["O", 0.8393, 0.3793, 0.8113], ["O", 0.6113, 0.4216, 0.7983], ["O", 0.1686, 0.7164, 0.9252], ["O", 0.9662, 0.5002, 0.9223], ["O", 0.2641, 0.0036, 0.4804], ["O", 0.7148, 0.4531, 0.52], ["O", 0.5255, 0.7579, 0.5872], ["Si", 0.6757, 0.8653, 0.8809], ["Si", 0.1696, 0.8322, 0.5693], ["O", 0.939, 0.2819, 0.6632], ["O", 0.2621, 0.1396, 0.5774], ["Si", 0.7064, 0.3091, 0.5023], ["Si", 0.2546, 0.1408, 0.8503], ["O", 0.7146, 0.9952, 0.7011], ["O", 0.7655, 0.2765, 0.4614], ["O", 0.3008, 0.8403, 0.5909], ["Hf", 0.1351, 0.5447, 0.921], ["O", 0.2935, 0.499, 0.6883], ["Si", 0.8923, 0.4576, 0.7773], ["Hf", 0.702, 0.3477, 0.8495], ["Hf", 0.4122, 0.1436, 0.608], ["O", 0.7674, 0.2252, 0.7112], ["Si", 0.5788, 0.6132, 0.6876], ["Si", 0.2907, 0.365, 0.6698], ["O", 0.6216, 0.4647, 0.8842], ["O", 0.1017, 0.8831, 0.7705], ["O", 0.9177, 0.4216, 0.4262], ["Si", 0.5862, 0.6294, 0.596], ["O", 0.2238, 0.0542, 0.8126], ["O", 0.2138, 0.7256, 0.6814], ["Si", 0.2355, 0.8396, 0.9151], ["Si", 0.3187, 0.6329, 0.6698], ["O", 0.7479, 0.8516, 0.8402], ["O", 0.4224, 0.2095, 0.9971], ["Si", 0.4682, 0.9749, 0.7697], ["Si", 0.4753, 0.7255, 0.9157], ["O", 0.5994, 0.5836, 0.6411], ["O", 0.2019, 0.0535, 0.7331], ["O", 0.8581, 0.8564, 0.4262], ["O", 0.0274, 0.9267, 0.6978], ["O", 0.1085, 0.6014, 0.4216], ["O", 0.3642, 0.088, 0.6611], ["O", 0.9697, 0.0039, 0.8463], ["Si", 0.6986, 0.1298, 0.683], ["O", 0.4355, 0.8921, 0.5269], ["O", 0.9385, 0.815, 0.9698], ["O", 0.4883, 0.7864, 0.9595], ["Si", 0.2978, 0.4043, 0.8509], ["O", 0.5109, 0.5241, 0.5724], ["O", 0.6598, 0.6539, 0.4221], ["O", 0.9263, 0.5471, 0.5516], ["O", 0.5513, 0.2451, 0.5912], ["O", 0.5905, 0.9839, 0.8828], ["O", 0.5917, 0.748, 0.8884], ["Si", 0.0657, 0.5876, 0.5554], ["Si", 0.5037, 0.4474, 0.9105], ["O", 0.0966, 0.6252, 0.991], ["O", 0.1557, 0.3373, 0.6545], ["O", 0.2809, 0.7112, 0.4591], ["O", 0.2639, 0.2747, 0.8326], ["O", 0.0305, 0.9792, 0.4606], ["O", 0.5119, 0.6362, 0.7786], ["O", 0.6968, 0.6921, 0.6995], ["Si", 0.8701, 0.9253, 0.9463], ["O", 0.185, 0.4648, 0.8726], ["O", 0.2049, 0.8089, 0.5234], ["O", 0.962, 0.291, 0.9585], ["O", 0.4513, 0.5824, 0.9214], ["O", 0.361, 0.3515, 0.6265], ["O", 0.101, 0.9599, 0.576], ["Si", 0.0563, 0.0147, 0.8841], ["O", 0.649, 0.156, 0.976], ["O", 0.348, 0.605, 0.5249], ["O", 0.1929, 0.675, 0.8314], ["O", 0.5286, 0.3594, 0.9487], ["O", 0.122, 0.1304, 0.9843], ["O", 0.3525, 0.2847, 0.4566], ["Si", 0.2136, 0.974, 0.7737], ["O", 0.2541, 0.9305, 0.9526], ["O", 0.9201, 0.3874, 0.736], ["O", 0.7487, 0.1296, 0.6383], ["O", 0.7476, 0.2163, 0.5354], ["Hf", 0.0861, 0.7725, 0.7187], ["O", 0.6359, 0.6292, 0.9891], ["O", 0.8226, 0.3246, 0.8942], ["O", 0.9722, 0.0049, 0.9239], ["O", 0.601, 0.202, 0.8531], ["Si", 0.0809, 0.0595, 0.7056], ["O", 0.3511, 0.2798, 0.703], ["O", 0.1495, 0.4855, 0.5759], ["O", 0.1158, 0.6019, 0.5103], ["O", 0.8003, 0.8149, 0.7518], ["O", 0.9682, 0.7366, 0.8073], ["Si", 0.1245, 0.1038, 0.5678], ["O", 0.4395, 0.0853, 0.7401], ["O", 0.7151, 0.6269, 0.5731], ["Si", 0.8791, 0.3872, 0.9324], ["Si", 0.7905, 0.5077, 0.5606], ["Hf", 0.7211, 0.2385, 0.5933], ["Hf", 0.496, 0.5013, 0.512], ["O", 0.3606, 0.8563, 0.4045], ["Si", 0.4029, 0.9953, 0.4948], ["Si", 0.6028, 0.5259, 0.7681], ["O", 0.7891, 0.0177, 0.7769], ["O", 0.1531, 0.9056, 0.8825], ["Si", 0.4183, 0.2629, 0.4978], ["O", 0.7751, 0.4371, 0.9621], ["O", 0.5795, 0.8968, 0.7536], ["Si", 0.7173, 0.9392, 0.7452], ["O", 0.5037, 0.0246, 0.812], ["O", 0.4473, 0.6783, 0.689], ["O", 0.3748, 0.3683, 0.5295], ["O", 0.1418, 0.1337, 0.8812], ["O", 0.1107, 0.1114, 0.6622], ["O", 0.0152, 0.5214, 0.7921], ["Si", 0.9062, 0.2651, 0.7104], ["O", 0.3427, 0.8919, 0.7722], ["O", 0.0411, 0.1956, 0.5955], ["Si", 0.1338, 0.0705, 0.4774], ["O", 0.5578, 0.3185, 0.4949], ["O", 0.4877, 0.9905, 0.5939], ["O", 0.7821, 0.405, 0.5936], ["O", 0.3819, 0.1027, 0.8708], ["O", 0.4907, 0.9834, 0.4565], ["O", 0.7747, 0.8679, 0.9162], ["O", 0.0974, 0.1239, 0.5207], ["O", 0.3648, 0.7997, 0.8957], ["O", 0.5833, 0.503, 0.7199], ["O", 0.5012, 0.5298, 0.456], ["Hf", 0.3235, 0.4767, 0.5844], ["Si", 0.5207, 0.0828, 0.8557], ["O", 0.9912, 0.1567, 0.7268], ["Si", 0.4252, 0.1536, 0.6984], ["O", 0.1754, 0.6578, 0.7602], ["O", 0.7756, 0.5674, 0.7625], ["O", 0.0848, 0.7154, 0.58], ["Hf", 0.3316, 0.6484, 0.7935], ["O", 0.4299, 0.1286, 0.5144], ["O", 0.2383, 0.4603, 0.9593], ["O", 0.4024, 0.3833, 0.8833]]}, "structure_after_r2scan": {"lattice_angstrom": [[11.106, 0.0, 0.0], [0.0, 11.106, 0.0], [0.0, 0.0, 33.818]], "sites_fractional": [["Si", 0.9644, 0.9475, 0.4159], ["Ge", 0.2509, 0.2425, 0.4133], ["Si", 0.0129, 0.5057, 0.4023], ["Ge", 0.2343, 0.7222, 0.4083], ["Si", 0.4591, 0.9527, 0.4094], ["Ge", 0.8058, 0.308, 0.4113], ["Si", 0.551, 0.5545, 0.4112], ["Ge", 0.7573, 0.7551, 0.3963], ["Si", 0.1339, 0.372, 0.3684], ["Ge", 0.3819, 0.119, 0.3719], ["Si", 0.1124, 0.865, 0.3722], ["Ge", 0.3865, 0.6217, 0.3697], ["Si", 0.6332, 0.388, 0.374], ["Ge", 0.8894, 0.1243, 0.3774], ["Si", 0.6161, 0.883, 0.3672], ["Ge", 0.8865, 0.6217, 0.3618], ["Si", 0.0068, 0.2448, 0.33], ["Ge", 0.2418, 0.9978, 0.3308], ["Si", 0.0057, 0.7529, 0.3254], ["Ge", 0.2546, 0.4993, 0.328], ["Si", 0.5067, 0.2535, 0.3318], ["Ge", 0.7506, 0.0112, 0.3305], ["Si", 0.5015, 0.7511, 0.3273], ["Ge", 0.7456, 0.5001, 0.3264], ["Si", 0.1223, 0.125, 0.2874], ["Ge", 0.3778, 0.375, 0.2874], ["Si", 0.1223, 0.625, 0.2874], ["Ge", 0.3778, 0.875, 0.2874], ["Si", 0.6223, 0.125, 0.2874], ["Ge", 0.8778, 0.375, 0.2874], ["Si", 0.6223, 0.625, 0.2874], ["Ge", 0.8778, 0.875, 0.2874], ["Si", 0.0027, 0.0, 0.2463], ["Ge", 0.2472, 0.25, 0.2463], ["Si", 0.0027, 0.5, 0.2463], ["Ge", 0.2472, 0.75, 0.2463], ["Si", 0.5027, 0.0, 0.2463], ["Ge", 0.7472, 0.25, 0.2463], ["Si", 0.5027, 0.5, 0.2463], ["Ge", 0.7472, 0.75, 0.2463], ["Si", 0.1223, 0.375, 0.2053], ["Ge", 0.3778, 0.125, 0.2053], ["Si", 0.1223, 0.875, 0.2053], ["Ge", 0.3778, 0.625, 0.2053], ["Si", 0.6223, 0.375, 0.2053], ["Ge", 0.8778, 0.125, 0.2053], ["Si", 0.6223, 0.875, 0.2053], ["Ge", 0.8778, 0.625, 0.2053], ["Si", 0.0027, 0.25, 0.1642], ["Ge", 0.2472, 0.0, 0.1642], ["Si", 0.0027, 0.75, 0.1642], ["Ge", 0.2472, 0.5, 0.1642], ["Si", 0.5027, 0.25, 0.1642], ["Ge", 0.7472, 0.0, 0.1642], ["Si", 0.5027, 0.75, 0.1642], ["Ge", 0.7472, 0.5, 0.1642], ["Si", 0.1223, 0.125, 0.1232], ["Ge", 0.3778, 0.375, 0.1232], ["Si", 0.1223, 0.625, 0.1232], ["Ge", 0.3778, 0.875, 0.1232], ["Si", 0.6223, 0.125, 0.1232], ["Ge", 0.8778, 0.375, 0.1232], ["Si", 0.6223, 0.625, 0.1232], ["Ge", 0.8778, 0.875, 0.1232], ["Si", 0.9979, 0.0018, 0.0827], ["Ge", 0.248, 0.2467, 0.0807], ["Si", 0.0003, 0.498, 0.083], ["Ge", 0.2488, 0.7505, 0.0818], ["Si", 0.503, 0.0008, 0.0799], ["Ge", 0.747, 0.2516, 0.0823], ["Si", 0.4978, 0.4994, 0.0816], ["Ge", 0.746, 0.7544, 0.0819], ["Si", 0.1126, 0.3674, 0.0417], ["Ge", 0.3638, 0.1097, 0.0363], ["Si", 0.1102, 0.8686, 0.0433], ["Ge", 0.3809, 0.6301, 0.0391], ["Si", 0.6137, 0.3682, 0.0418], ["Ge", 0.8794, 0.1303, 0.0412], ["Si", 0.6292, 0.8846, 0.0383], ["Ge", 0.8747, 0.6226, 0.0433], ["Si", 0.019, 0.2262, 0.9975], ["Ge", 0.2098, 0.9979, 0.9979], ["Si", 0.0046, 0.733, 0.0035], ["Ge", 0.2192, 0.5167, 0.006], ["Si", 0.5503, 0.2565, 0.985], ["Ge", 0.7447, 0.0282, 0.9962], ["Si", 0.5373, 0.7292, 0.0016], ["Ge", 0.7312, 0.5073, 0.0063], ["Si", 0.0489, 0.2212, 0.6415], ["Si", 0.7923, 0.6733, 0.7306], ["O", 0.9262, 0.6582, 0.7142], ["Hf", 0.8736, 0.889, 0.8089], ["O", 0.33, 0.4861, 0.8148], ["O", 0.1351, 0.1755, 0.4427], ["O", 0.3211, 0.6086, 0.6218], ["O", 0.5502, 0.1538, 0.6781], ["Si", 0.2262, 0.678, 0.5016], ["Si", 0.4265, 0.8693, 0.575], ["Si", 0.0673, 0.639, 0.8003], ["O", 0.8253, 0.3676, 0.8105], ["O", 0.5976, 0.4129, 0.7983], ["O", 0.143, 0.7143, 0.9198], ["O", 0.9559, 0.4873, 0.9229], ["O", 0.2583, 0.0053, 0.4806], ["O", 0.7066, 0.4551, 0.5205], ["O", 0.5146, 0.7584, 0.5878], ["Si", 0.6649, 0.8591, 0.8814], ["Si", 0.1591, 0.8325, 0.5677], ["O", 0.9282, 0.2782, 0.6616], ["O", 0.253, 0.1379, 0.5755], ["Si", 0.6993, 0.3117, 0.5019], ["Si", 0.2429, 0.1369, 0.848], ["O", 0.7162, 0.9856, 0.6989], ["O", 0.7599, 0.2803, 0.4614], ["O", 0.2896, 0.8406, 0.5898], ["Hf", 0.1217, 0.5403, 0.9216], ["O", 0.2742, 0.4951, 0.6858], ["Si", 0.8771, 0.4481, 0.7767], ["Hf", 0.6911, 0.339, 0.8501], ["Hf", 0.4008, 0.1452, 0.6067], ["O", 0.7514, 0.2193, 0.7072], ["Si", 0.5629, 0.6062, 0.6878], ["Si", 0.2825, 0.36, 0.6685], ["O", 0.6098, 0.4573, 0.8834], ["O", 0.0981, 0.8705, 0.7699], ["O", 0.9148, 0.421, 0.4264], ["Si", 0.574, 0.6288, 0.5962], ["O", 0.2137, 0.0539, 0.8091], ["O", 0.2001, 0.7233, 0.6811], ["Si", 0.2235, 0.8321, 0.9145], ["Si", 0.3042, 0.6296, 0.6688], ["O", 0.7369, 0.8422, 0.8404], ["O", 0.422, 0.1953, 0.9956], ["Si", 0.4576, 0.9733, 0.7674], ["Si", 0.468, 0.7179, 0.9175], ["O", 0.582, 0.579, 0.6411], ["O", 0.1831, 0.0448, 0.7306], ["O", 0.8531, 0.8561, 0.4257], ["O", 0.0029, 0.9146, 0.7006], ["O", 0.104, 0.6016, 0.4214], ["O", 0.3405, 0.0967, 0.6594], ["O", 0.9614, 0.9894, 0.8452], ["Si", 0.691, 0.1167, 0.6793], ["O", 0.4283, 0.8939, 0.527], ["O", 0.9315, 0.8094, 0.9692], ["O", 0.4844, 0.7827, 0.9603], ["Si", 0.2864, 0.4001, 0.8518], ["O", 0.5014, 0.5254, 0.5713], ["O", 0.657, 0.6511, 0.4226], ["O", 0.9151, 0.548, 0.5525], ["O", 0.5423, 0.247, 0.5916], ["O", 0.5763, 0.9752, 0.8809], ["O", 0.5829, 0.7412, 0.8893], ["Si", 0.0543, 0.5887, 0.5551], ["Si", 0.4948, 0.4398, 0.9115], ["O", 0.0966, 0.6252, 0.9886], ["O", 0.1495, 0.3132, 0.658], ["O", 0.2767, 0.7035, 0.4591], ["O", 0.2558, 0.2721, 0.8317], ["O", 0.0264, 0.978, 0.459], ["O", 0.4992, 0.6299, 0.7785], ["O", 0.6821, 0.6832, 0.6997], ["Si", 0.8641, 0.921, 0.9463], ["O", 0.1726, 0.4606, 0.8728], ["O", 0.1953, 0.8071, 0.5222], ["O", 0.9505, 0.2787, 0.959], ["O", 0.448, 0.5749, 0.924], ["O", 0.3455, 0.3519, 0.6241], ["O", 0.0904, 0.9601, 0.5741], ["Si", 0.0494, 0.0085, 0.8826], ["O", 0.6518, 0.1525, 0.9764], ["O", 0.3346, 0.6016, 0.526], ["O", 0.1777, 0.6688, 0.8303], ["O", 0.5223, 0.3501, 0.9487], ["O", 0.1159, 0.124, 0.9839], ["O", 0.3488, 0.2825, 0.4556], ["Si", 0.2038, 0.9683, 0.7715], ["O", 0.2405, 0.9169, 0.9533], ["O", 0.9024, 0.3796, 0.7349], ["O", 0.7421, 0.1196, 0.6349], ["O", 0.7379, 0.2174, 0.5352], ["Hf", 0.072, 0.762, 0.7191], ["O", 0.6342, 0.6269, 0.9891], ["O", 0.8095, 0.3141, 0.8947], ["O", 0.9675, 0.9968, 0.9225], ["O", 0.5893, 0.1945, 0.8528], ["Si", 0.0588, 0.0479, 0.7046], ["O", 0.3586, 0.2857, 0.7014], ["O", 0.1377, 0.4878, 0.5765], ["O", 0.1037, 0.6012, 0.5101], ["O", 0.785, 0.8053, 0.7516], ["O", 0.9549, 0.7278, 0.8036], ["Si", 0.1152, 0.1032, 0.5656], ["O", 0.422, 0.0829, 0.7382], ["O", 0.7057, 0.6273, 0.5752], ["Si", 0.8679, 0.3755, 0.9333], ["Si", 0.7797, 0.5083, 0.5615], ["Hf", 0.7119, 0.238, 0.5924], ["Hf", 0.4862, 0.501, 0.5109], ["O", 0.3522, 0.8592, 0.4077], ["Si", 0.3976, 0.9966, 0.4942], ["Si", 0.5867, 0.5174, 0.7679], ["O", 0.7791, 0.0096, 0.7759], ["O", 0.1551, 0.9082, 0.8805], ["Si", 0.4114, 0.2623, 0.4971], ["O", 0.7646, 0.4277, 0.9626], ["O", 0.5685, 0.8974, 0.7499], ["Si", 0.7091, 0.9327, 0.7433], ["O", 0.4957, 0.0214, 0.8095], ["O", 0.4315, 0.6714, 0.6899], ["O", 0.3652, 0.3674, 0.5286], ["O", 0.1274, 0.1319, 0.8777], ["O", 0.0813, 0.0912, 0.6597], ["O", 0.0005, 0.5108, 0.7916], ["Si", 0.8907, 0.2593, 0.7083], ["O", 0.334, 0.8887, 0.7702], ["O", 0.0334, 0.1939, 0.594], ["Si", 0.1277, 0.0707, 0.4757], ["O", 0.5507, 0.3198, 0.4952], ["O", 0.4753, 0.99, 0.5953], ["O", 0.7713, 0.4045, 0.5943], ["O", 0.3693, 0.0952, 0.8683], ["O", 0.487, 0.9858, 0.4565], ["O", 0.7646, 0.8689, 0.9161], ["O", 0.0876, 0.1246, 0.5189], ["O", 0.3535, 0.7848, 0.8973], ["O", 0.5678, 0.4951, 0.7199], ["O", 0.4954, 0.5299, 0.4556], ["Hf", 0.3123, 0.4804, 0.5823], ["Si", 0.5085, 0.0754, 0.854], ["O", 0.9731, 0.1496, 0.7252], ["Si", 0.4144, 0.1507, 0.6963], ["O", 0.1621, 0.6436, 0.7595], ["O", 0.7624, 0.5587, 0.7624], ["O", 0.0737, 0.7171, 0.5792], ["Hf", 0.3178, 0.6427, 0.7937], ["O", 0.4249, 0.1292, 0.5148], ["O", 0.2348, 0.4605, 0.9576], ["O", 0.3905, 0.3796, 0.8843]]}, "definitions": "The barrier for holes is the channel's valence edge less the insulator's, and that for electrons is the insulator's conduction edge less the channel's. By our own rule, the glass's valence edge passes over one filled level for every 20 anions, which in oxides usually puts it 0.2 to 0.7 eV under the highest, and with nitrogen can put it further. Its conduction edge passes over up to as many empty levels that are spread over fewer than ten atoms.", "run_times": ["r²SCAN and HSE06 on the channel's crystal in our DFT code (8 atoms): 40 s on 16 vCPUs (AMD EPYC).", "melt, quench and vibrations of the glass with PET-MAD, 6 runs (105 atoms): 878 to 936 s each on 4 vCPUs (Intel Xeon).", "r²SCAN relaxation of the glass in our DFT code, 6 runs (105 atoms): 92 to 231 s each on 16 vCPUs (AMD EPYC, Intel Xeon).", "levels of the glass in our DFT code, once with HSE06 and twice with dielectric-dependent PBE0, 6 runs (105 atoms): 227 to 608 s each on 16 vCPUs (AMD EPYC, Intel Xeon).", "melt and quench of the insulator on the channel with PET-MAD, 10 runs (239 atoms): 597 to 1,427 s each on 16 vCPUs (AMD EPYC, Intel Xeon).", "r²SCAN relaxation of the stack in our DFT code, 10 runs (239 atoms): 244 to 1,088 s each on 16 vCPUs (AMD EPYC, Intel Xeon)."]}